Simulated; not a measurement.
{"formula": "Ti3CO3", "space_group": "P2_1/m", "property": "surface energy and work function", "of": {"face": "(0 0 1)", "termination": "TiO2, with Ti2C at 2.03 Å beneath it as cut"}, "method": {"name": "r²SCAN on a slab", "program": "dft", "known_error": "In our r²SCAN tests, work functions were 0.2 eV too low on average and up to 0.7 (37 faces of 16 crystals), and five elements' mean surface energies within 21% of measurement; compounds' are untested."}, "notes": ["The surface stress is rough: in our test on one face of a metal, it went from 0.8 to 1.9 N/m with the mesh and the thickness.", "The cut breaks 11.1 Ti–O (2.04 Å) bonds per nm², for the two new faces together.", "The slab is bare and stoichiometric. A learned potential (PET-OMat) chose its cut and starting positions, from which r²SCAN relaxed it. A reconstruction may have been missed, and no other thickness was tried."], "values": {"surface_energy_J_per_m2": 0.84, "work_function_eV": 3.59, "tensile_surface_stress_averaged_over_directions_N_per_m": 0.3, "outer_atoms_move_out_from_slab_middle_A": {"O": 0.0, "Ti": -0.12}}, "structure": {"cell": {"a": 6.024, "b": 2.991, "c": 8.278, "beta": 92.73}, "sites": [["Ti", "2e", 0.1118, 0.25, 0.3709], ["Ti", "2e", 0.1538, 0.25, 0.8836], ["Ti", "2e", 0.6292, 0.25, 0.3616], ["C", "2e", 0.1333, 0.25, 0.6322], ["O", "2e", 0.0857, 0.25, 0.1227], ["O", "2e", 0.6258, 0.25, 0.6178], ["O", "2e", 0.642, 0.25, 0.1231]], "relaxed_in": "r²SCAN", "starting_structure": "a calculated one from the Alexandria database", "slab": {"atoms": 28, "thickness_A": 16.5, "surface_cell": {"a": 2.99, "b": 6.02, "gamma": 90.0}}}, "ground_state": {"method": "r²SCAN", "program": "dft", "energy_above_hull_meV_per_atom": 27, "magnetic_order": "none"}, "run_times": {"this_property": ["The learned potential PET-OMat, first guess at the structure, which DFT may not use (14 atoms): 10 s on 4 vCPUs (AMD EPYC).", "The learned potential PET-OMat, screening and relaxations of candidate slabs, 3 runs (at most 112 atoms): from 40 s (1 face) to 3.0 min (15 faces) on 16 vCPUs, summing to 5.1 min.", "r²SCAN relaxation in a fixed cell, 3 runs (cell with vacuum): from 70 s (28 atoms, 65 k-points, 4 steps) to 4.2 min (42 atoms, 52 k-points, 7 steps) on 16 vCPUs, summing to 6.8 min.", "r²SCAN single point, 6 runs: from 13 s (14 atoms, 1,368 k-points) to 58 s (42 atoms, 114 k-points, cell with vacuum) on 16 vCPUs (AMD EPYC), summing to 3.0 min.", "Together these used 4.0 vCPU-hours.", "These runs were for 3 cuts of its faces together."]}}